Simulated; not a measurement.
{"formula": "C12H12CoN4O4", "space_group": "C2/c", "property": "electric field gradients and quadrupole couplings", "method": {"name": "r²SCAN+rVV10", "program": "dft", "known_error": "In our tests on 74 crystals, none a known magnet or with a U, 83 quadrupole couplings lay typically 10% from the measured ones, but small ones can be far off, and in four salts with nearly degenerate d orbitals Fe's Mössbauer splittings were mostly 1.6 to 3 times too large."}, "notes": ["The gradients are for atoms at rest. Vzz is the tensor's principal value of largest size. A coupling is the size of eQVzz/h, for the isotope's tabulated quadrupole moment Q (Stone, IAEA, INDC(NDS)-0833, 2021). A site's number counts its element's sites in the structure's order.", "The gradients are those of the magnetic state, whose order, uneven filling of the orbitals or slight distortion can give a site a gradient or an asymmetry that the structure's symmetry forbids. Where it makes a site's atoms differ, the largest is given. An NQR line leaves out the hyperfine field of that order, which would split it.", "Our tests had no ²H, and no ¹⁴N in a molecule. Where water or a CH₃, NH₃ or NH₄ group turns, a measured coupling is an average, and can be far smaller.", "The remaining notes are on the crystal's structure and ground state.", "Without a U, the gap in r²SCAN+rVV10 of a compound with moments on an open d shell can be several times too narrow.", "r²SCAN+rVV10 can choose the wrong magnetic order, or give one to a crystal that really has none."], "caution": "Some of these results are doubtful; see the notes after them.", "values": {"sites": {"Co": {"Vzz_1e21_V_per_m2": -12.2, "asymmetry": 0.56, "Vzz_axis": "at 86° to its shortest bond (to O)", "isotope": "59Co", "quadrupole_coupling_size_MHz": 124, "highest_NQR_line_MHz": 25.7}, "C1": {"Vzz_1e21_V_per_m2": 3.55, "asymmetry": 0.33}, "C2": {"Vzz_1e21_V_per_m2": 2.84, "asymmetry": 0.96}, "C3": {"Vzz_1e21_V_per_m2": 1.89, "asymmetry": 0.24}, "C4": {"Vzz_1e21_V_per_m2": 2.45, "asymmetry": 0.92}, "C5": {"Vzz_1e21_V_per_m2": 4.05, "asymmetry": 0.06}, "C6": {"Vzz_1e21_V_per_m2": 1.85, "asymmetry": 0.61}, "O1": {"Vzz_1e21_V_per_m2": -10.3, "asymmetry": 0.88, "isotope": "17O", "quadrupole_coupling_size_MHz": 6.39, "highest_NQR_line_MHz": 1.72}, "O2": {"Vzz_1e21_V_per_m2": -11.7, "asymmetry": 0.43, "isotope": "17O", "quadrupole_coupling_size_MHz": 7.26, "highest_NQR_line_MHz": 2.11}, "N1": {"Vzz_1e21_V_per_m2": -5.16, "asymmetry": 0.62, "isotope": "14N", "quadrupole_coupling_size_MHz": 2.55, "highest_NQR_line_MHz": 2.31}, "N2": {"Vzz_1e21_V_per_m2": -8.53, "asymmetry": 0.25, "isotope": "14N", "quadrupole_coupling_size_MHz": 4.22, "highest_NQR_line_MHz": 3.42}, "H1": {"Vzz_1e21_V_per_m2": 2.83, "asymmetry": 0.09, "isotope": "2H", "quadrupole_coupling_size_MHz": 0.195, "highest_NQR_line_MHz": 0.151}, "H2": {"Vzz_1e21_V_per_m2": 2.94, "asymmetry": 0.08, "isotope": "2H", "quadrupole_coupling_size_MHz": 0.203, "highest_NQR_line_MHz": 0.156}, "H3": {"Vzz_1e21_V_per_m2": 2.84, "asymmetry": 0.1, "isotope": "2H", "quadrupole_coupling_size_MHz": 0.196, "highest_NQR_line_MHz": 0.152}, "H4": {"Vzz_1e21_V_per_m2": 3.4, "asymmetry": 0.2, "isotope": "2H", "quadrupole_coupling_size_MHz": 0.235, "highest_NQR_line_MHz": 0.188}, "H5": {"Vzz_1e21_V_per_m2": 3.77, "asymmetry": 0.18, "isotope": "2H", "quadrupole_coupling_size_MHz": 0.261, "highest_NQR_line_MHz": 0.207}, "H6": {"Vzz_1e21_V_per_m2": 2.83, "asymmetry": 0.05, "isotope": "2H", "quadrupole_coupling_size_MHz": 0.196, "highest_NQR_line_MHz": 0.149}}}, "structure": {"cell": {"a": 14.034, "b": 10.635, "c": 8.416, "beta": 94.67}, "sites": [["Co", "4e", 0, 0.1676, 0.25], ["C", "8f", 0.0464, 0.0305, 0.5376], ["C", "8f", 0.0554, 0.3509, 0.0114], ["C", "8f", 0.1078, 0.4248, 0.9164], ["C", "8f", 0.1867, 0.3084, 0.1879], ["C", "8f", 0.205, 0.4421, 0.9622], ["C", "8f", 0.2444, 0.3848, 0.0981], ["O", "8f", 0.0765, 0.1251, 0.4656], ["O", "8f", 0.0846, 0.0174, 0.1617], ["N", "8f", 0.0924, 0.2927, 0.1452], ["N", "8f", 0.2249, 0.2508, 0.3208], ["H", "8f", 0.0204, 0.3357, 0.5181], ["H", "8f", 0.0742, 0.469, 0.8104], ["H", "8f", 0.1808, 0.1039, 0.8615], ["H", "8f", 0.1872, 0.1863, 0.3779], ["H", "8f", 0.2042, 0.2427, 0.6512], ["H", "8f", 0.2499, 0.4976, 0.8906]], "relaxed_in": "r²SCAN+rVV10", "starting_structure": "a measured one from the Crystallography Open Database"}, "ground_state": {"method": "r²SCAN+rVV10", "program": "dft", "energy_above_hull_meV_per_atom": 162, "magnetic_order": "antiferromagnetic"}, "notes_on_the_results": {"notes": ["By Löwdin's projections, Co's d orbitals hold 7.27 electrons, and dxy + dx²−y² − (dxz + dyz)/2 − dz² is −0.41, with z along the axis of Vzz. These counts move charge from anions to cations, so they compare only between sites with like neighbours, and to about 0.03 electron. A positive imbalance makes Vzz more positive, but uneven p orbitals, which aren't counted, often outweigh it.", "Where the asymmetry is near 1, Vzz's sign and axis say little.", "The remaining notes are on the crystal's structure and ground state.", "Its volume ends 6% smaller than in the measured structure from which it began. The calculation leaves out thermal and zero-point expansion."]}, "run_times": {"this_property": ["r²SCAN+rVV10 single point with electric field gradients (66 atoms, 72 k-points, spin-polarised): 1.8 min on 16 vCPUs (AMD EPYC).", "r²SCAN+rVV10 single point (66 atoms, 72 k-points, spin-polarised): 2.2 min on 16 vCPUs (AMD EPYC).", "Together these used 64 vCPU-minutes."]}}